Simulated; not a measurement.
{"formula": "GaPO4", "space_group": "I-4", "property": "spin–orbit splittings at the band edges", "method": {"name": "r²SCAN with spin–orbit coupling", "program": "dft", "known_error": "In our tests on 11 semiconductors with no atom heavier than tellurium, r²SCAN's split-off energies were typically 5% under the measured ones (in Carrier and Wei, arXiv:cond-mat/0403409), while its gaps are usually too narrow, and its spin splittings have had only one test against measurement (Sakano et al., arXiv:1205.3005)."}, "notes": ["The bands, and so the gap, were made self-consistent with spin–orbit coupling, with no atom moved.", "Coordinates of k are in the reciprocal axes of the conventional cell.", "The remaining notes are on the crystal's structure and ground state.", "The gap in r²SCAN is typically 20 to 30% too narrow, by our tests."], "caution": "The crystal's structure or ground state is in some doubt; see the notes after the results.", "structure": {"cell": {"a": 4.906, "c": 7.413}, "sites": [["Ga", "2a", 0, 0, 0], ["P", "2c", 0, 0.5, 0.25], ["O", "8g", 0.1365, 0.2793, 0.1344]], "relaxed_in": "r²SCAN", "starting_structure": "a calculated one from the Alexandria database"}, "values": {"r²SCAN_gap_without_the_coupling_eV": 5.57, "r²SCAN_gap_with_the_coupling_eV": 5.57, "valence_top_at": "zone-boundary point k = (0.5, 0, 0.5)", "conduction_bottom_at": "Γ", "valence_spin_splitting_meV": 0, "valence_spin_splitting_coefficient_α_eV_Å": "under 0.05", "conduction_spin_splitting_meV": 0, "conduction_spin_splitting_coefficient_α_eV_Å": "under 0.05"}, "measured": ["Measured on GaPO4 (P3121): band gap 7.1 eV."], "ground_state": {"method": "r²SCAN", "program": "dft", "energy_above_hull_meV_per_atom": 7, "magnetic_order": "none"}, "notes_on_the_results": {"notes": ["Without the coupling, neither edge is a threefold level that lies clear of the other bands, so no split-off energy is given.", "Spins at the valence edge: the band's two branches lie within 1 meV of each other. Near the zone-boundary point k = (0.5, 0, 0.5) they have no splitting that is linear in k, or one with a coefficient under 0.05 eV Å. The fit gives about 0.011, which is too small to be resolved here.", "Spins at the conduction edge: the band's two branches lie within 1 meV of each other. Near Γ they have no splitting that is linear in k, or one with a coefficient under 0.05 eV Å.", "The remaining notes are on the crystal's structure and ground state.", "The crystal lies 7 meV per atom above another structure of this formula, a measured one (COD 1518035) in space group P3_121."]}, "run_times": {"this_property": ["r²SCAN+SOC single point with band energies (6 atoms, 5×5×5 k-mesh, with a search for the band edges over many further k-points): 5 s on 16 vCPUs (Intel Xeon)."]}}